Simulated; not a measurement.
{"formula": "Ta3Cr", "space_group": "P4/mmm", "property": "plasma frequency and Fermi velocity", "method": {"name": "r²SCAN", "program": "The DFT code and BoltzTraP2 26.3.1", "known_error": "In our tests on 28 metals, its plasma frequencies missed the measured ones by 13% in the median and were mostly too high, most of all in the magnets Fe and FeSn, at 1.7 and 2.6 times the measured."}, "notes": ["BoltzTraP2 interpolated the bands from 396 irreducible k-points. The sums over the Fermi surface are at 300 K, without spin–orbit coupling. The plasma frequency is Drude's, unscreened. All electrons are taken to have one mean free path λ, which isn't calculated. Correlations that make electrons heavier are left out.", "These are the figures of the magnetic order that is given, and can change much with that order.", "The remaining notes are on the crystal's structure and ground state.", "r²SCAN puts the magnetic metals Cr, Fe and Co too low in energy beside many of their compounds, so one that has been made can seem unstable, most of all where that element is among its competing phases.", "r²SCAN can give a metal moments that are too large, or that the real one lacks, and can choose the wrong order."], "caution": "The crystal's structure or ground state is in some doubt; see the notes after the results.", "structure": {"cell": {"a": 3.168, "c": 6.561}, "sites": [["Ta", "1a", 0, 0, 0], ["Ta", "2h", 0.5, 0.5, 0.2705], ["Cr", "1b", 0, 0, 0.5]], "relaxed_in": "r²SCAN", "starting_structure": "a calculated one from the Alexandria database"}, "values": {"plasma_frequency_eV": 6.42, "rms_fermi_velocity_1e5_m_per_s": 5.03, "resistivity_times_mean_free_path_1e-16_ohm_m2": 6.32, "lowest_plasma_frequency_eV": 4.72, "highest_plasma_frequency_eV": 7.12, "resistivity_times_mean_free_path_along_best_axis_1e-16_ohm_m2": 5.09, "resistivity_times_mean_free_path_along_worst_axis_1e-16_ohm_m2": 12.3}, "ground_state": {"method": "r²SCAN", "program": "dft", "energy_above_hull_meV_per_atom": 81, "magnetic_order": "antiferromagnetic", "kind_of_order_is_decided_in_this_method": false}, "notes_on_the_results": {"notes": ["The plasma frequency is 7.12 eV in the ab plane and 4.72 along c, with a root mean square of 6.42. On their own k-mesh, these sums have 1.03 states per eV and atom at the Fermi level.", "The resistivity times λ is 5.09 × 10⁻¹⁶ Ω m² in the ab plane and 12.3 along c, with a harmonic mean of 6.32.", "The remaining notes are on the crystal's structure and ground state.", "The magnetic order is undecided, since the lowest states are too close to rank with confidence."]}, "run_times": {"this_property": ["r²SCAN single point with band energies, 5 runs (8 atoms, 676 k-points, spin-polarised): from 10 s (bands at 162 k-points) to 22 s (bands at 320 k-points) on 16 vCPUs (AMD EPYC), summing to 85 s.", "BoltzTraP2, band interpolation and Boltzmann transport, 3 runs (8 atoms, 20 bands): from 11 s (77 irreducible k-points) to 13 s (396 irreducible k-points) on 4 vCPUs (AMD EPYC), summing to 37 s.", "Together these used 25 vCPU-minutes."]}}